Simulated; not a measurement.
{"formula": "V3Se4", "space_group": "C2/m", "property": "effective masses", "method": {"name": "HSE06 without spin–orbit coupling or phonons, as the bare bands' conductivity masses, averaged over each edge's carriers at 300 K", "program": "dft"}, "notes": ["Holes at 300 K, from the DFT code's levels in HSE06, without spin–orbit coupling, which isn't set up here for magnets. The sums are on a k-mesh of 6,720 points, which is filled where there are carriers. HSE06's levels were found at 2,308 distinct points, and give a gap of 0.48 eV.", "HSE06 can open a false gap in a magnetic chalcogenide, pnictide or intermetallic compound of V, Cr, Fe, Co or Ni that is really a metal, or make a real gap far too wide: in one of our tests three times the measured one.", "The remaining notes are on the crystal's structure and ground state.", "r²SCAN can give a metal moments that are too large, or that the real one lacks, and can choose the wrong order.", "r²SCAN's large moments on V made several metals' volumes over 5% too large in our tests."], "caution": "Some of these results are doubtful; see the notes after them.", "structure": {"cell": {"a": 13.31, "b": 3.6, "c": 6.352, "beta": 116.9}, "sites": [["V", "2a", 0, 0, 0], ["V", "4i", 0.2569, 0, 0.2913], ["Se", "4i", 0.1147, 0, 0.448], ["Se", "4i", 0.3647, 0, 0.0259]], "relaxed_in": "r²SCAN", "starting_structure": "a measured one from the Crystallography Open Database"}, "values": {"electron_mass_mₑ": 0.65, "electron_mass_in_the_lightest_direction_mₑ": 0.34, "electron_mass_in_the_heaviest_direction_mₑ": 1.9, "electron_density_of_states_mass_mₑ": 1.3, "effective_density_of_conduction_states_at_300_K_per_cm3": 3.9e+19, "hole_mass_mₑ": null}, "ground_state": {"method": "r²SCAN", "program": "dft", "energy_above_hull_meV_per_atom": 0, "magnetic_order": "antiferromagnetic"}, "notes_on_the_results": {"notes": ["Electrons at 300 K, from the DFT code's levels in HSE06, without spin–orbit coupling, which isn't set up here for magnets. The sums are on a k-mesh of 8,640 points, which is filled where there are carriers. HSE06's levels were found at 2,173 distinct points, and give a gap of 0.48 eV.", "Over all their valleys, the conductivity mass is 0.34 mₑ at 13° from the normal to the bc plane, 0.87 along b and 1.90 at 13° from c, with a harmonic mean of 0.65. The density-of-states mass is 1.34 mₑ, and so the complexity factor is 2.9, which is that mass over the conductivity mass's harmonic mean in all three directions, both unrounded, to the power 3/2. Among the calculated states within 0.1 eV of the edge, the next band of its spin lies at least 0.83 eV higher at the same wavevector.", "The magnetic cell is twice as large as the crystal's primitive cell. That folds the bands, so the next band can be the same one, brought from another wavevector.", "In these bands the largest site moment is 2.25 μB, against r²SCAN's 2.00 μB. The masses are averaged over any magnetic domains, with the moments held in their order, which a real crystal may have lost at 300 K.", "The least direct gap is only 0.53 eV. Light masses often go nearly as that gap, and then share HSE06's error in it. Their mean at 300 K can be well above the mass at the edge itself.", "These values aren't quite converged: between two k-meshes the masses differ by up to 13%, and the complexity factors by up to 1%.", "Over all their valleys, the conductivity mass is 0.32 mₑ at 18° from the normal to the bc plane, 2.19 at 18° from c and 2.75 along b, with a harmonic mean of 0.75. The density-of-states mass is 2.91 mₑ, and so the complexity factor is 7.6, which is that mass over the conductivity mass's harmonic mean in all three directions, both unrounded, to the power 3/2. Among the calculated states within 0.1 eV of the edge, the next band of its spin lies at least 0.61 eV lower at the same wavevector.", "The holes' figures aren't settled, and so give no value, since between the two densest k-meshes that were run, the masses differ by up to 18%, and the complexity factors by up to 2%.", "The remaining notes are on the crystal's structure and ground state.", "Its volume ends 6% larger than in the measured structure from which it began, which is beyond the usual error.", "In its magnetic order, a distortion strains the crystal by up to 1.1% and shifts atoms by up to 0.04 Å, which is averaged out in the structure that is given.", "The ground state's bands, in r²SCAN, touch or overlap only slightly, and that functional can close a real gap."], "on_the_method": {"known_error": "We have no test on magnets or on so narrow a gap, and in our tests on 15 crystals without moments and with gaps over 1 eV, HSE06's electron masses were typically 10% from the measured ones, while holes' are less sure."}}, "run_times": {"this_property": ["HSE06 single point with band energies, 575 runs (14 atoms, 64 k-points, spin-polarised): from 4.8 min (bands at 3 k-points) to 34 min (bands at 7 k-points) on 32 vCPUs, summing to 87 h.", "PBEsol+U single point, 5 runs (14 atoms, 12 k-points, spin-polarised): 11 to 33 s each on 4 vCPUs (Intel Xeon), summing to 1.9 min.", "PBEsol+U search for the lowest filling of the orbitals (14 atoms, 12 k-points, spin-polarised, light settings): 68 s on 4 vCPUs (AMD EPYC).", "Together these used 2792 vCPU-hours."]}}